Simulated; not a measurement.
{"material": "amorphous Sb₂₅Ge₁₃Se₃₇Te₂₅", "nominal_atomic_percent": {"Ge": 13.0, "Sb": 25.0, "Se": 37.0, "Te": 25.0}, "how_its_cells_were_made": "A learned potential (a NEP) cooled 6 melts of about 100 atoms (starting temperature 1200 K) at 0.7 K/ps, under 0.3 GPa, and another, PET-MAD, annealed them. VASP, in r²SCAN+rVV10 without spin, then relaxed each glass's atoms and volume at 0 K. The melts were cooled under a load, which was chosen to bring six trial glasses near their measured densities. So fast a quench leaves more disorder than a real glass has, and the composition may really crystallise or unmix.", "cell": "Number 6 of 6. One cell's values scatter about the glass's.", "atoms_in_the_cell": {"Ge": 13, "Sb": 26, "Se": 38, "Te": 26}, "structure": {"method": "A learned potential's quench, last relaxed in r²SCAN+rVV10 by our DFT code.", "cubic_cell_side_angstrom": 14.975, "positions_angstrom": {"Ge": [[5.87, 12.88, 0.56], [0.18, 14.34, 5.4], [9.3, 12.87, 10.2], [7.48, 6.02, 0.36], [6.44, 3.64, 8.31], [8.74, 1.79, 10.48], [6.4, 13.46, 4.23], [10.19, 5.13, 3.59], [7.14, 10.14, 2.93], [8.98, 8.34, 5.16], [14.08, 9.28, 9.4], [4.8, 1.08, 0.41], [9.82, 9.44, 8.83]], "Sb": [[11.16, 0.9, 7.49], [0.39, 1.81, 8.64], [11.34, 6.85, 10.88], [0.51, 7.02, 5.74], [0.59, 10.56, 4.23], [4.06, 6.04, 9.86], [7.21, 0.31, 7.01], [10.7, 14.06, 13.63], [2.47, 7.8, 2.32], [7.87, 11.38, 6.57], [2.53, 13.43, 8.63], [5.51, 4.03, 5.02], [11.65, 10.3, 12.73], [11.04, 4.77, 0.16], [6.93, 9.58, 14.03], [13.7, 3.5, 5.19], [0.39, 5.34, 10.41], [12.17, 2.94, 12.04], [12.97, 12.06, 1.21], [14.32, 8.34, 14.75], [1.5, 1.14, 13.71], [11.8, 13.68, 4.45], [3.11, 9.33, 11.62], [4.49, 13.9, 11.87], [2.3, 2.72, 2.73], [7.91, 4.81, 12.04]], "Se": [[6.08, 3.38, 10.64], [4.77, 12.65, 2.78], [9.31, 8.82, 2.92], [6.93, 0.14, 0.78], [5.57, 12.92, 6.42], [10.75, 13.37, 1.21], [1.81, 12.64, 5.18], [13.83, 0.59, 14.54], [13.08, 5.94, 5.69], [8.42, 12.19, 3.97], [1.41, 1.25, 6.01], [13.14, 2.97, 7.72], [6.8, 8.97, 5.81], [1.52, 4.18, 8.35], [14.2, 9.47, 12.4], [10.96, 4.37, 10.21], [4.34, 1.64, 13.14], [7.9, 11.35, 0.76], [13.12, 7.05, 9.01], [12.36, 11.29, 3.7], [9.61, 6.11, 5.69], [10.38, 9.86, 6.49], [12.8, 12.62, 13.04], [7.12, 0.72, 4.35], [9.14, 12.2, 12.71], [11.88, 6.11, 2.24], [11.77, 10.52, 9.75], [14.71, 2.71, 11.2], [9.43, 13.76, 7.12], [6.04, 4.92, 13.83], [9.43, 6.74, 14.16], [13.95, 14.8, 3.42], [12.01, 9.69, 0.51], [5.25, 8.01, 11.11], [9.33, 7.17, 9.13], [0.09, 7.19, 3.14], [4.66, 3.07, 1.74], [4.12, 11.93, 9.98]], "Te": [[11.1, 2.74, 4.27], [13.09, 5.56, 13.34], [2.67, 4.99, 12.25], [2.62, 14.68, 0.97], [5.93, 7.94, 1.14], [14.04, 9.41, 6.41], [1.55, 13.34, 12.76], [8.97, 2.46, 13.14], [0.25, 13.17, 10.32], [6.01, 5.94, 7.14], [13.2, 13.53, 7.01], [7.17, 14.55, 10.34], [8.75, 2.88, 7.27], [3.06, 9.21, 4.69], [7.71, 10.7, 9.64], [8.17, 4.24, 2.16], [13.55, 2.6, 1.16], [4.54, 10.97, 13.58], [1.46, 10.06, 0.72], [11.29, 0.55, 10.31], [4.6, 2.22, 7.08], [1.9, 7.68, 9.09], [3.4, 0.8, 9.95], [2.95, 5.03, 4.33], [0.87, 4.04, 0.61], [2.25, 7.38, 13.69]]}}, "density": {"method": "The volume that VASP's r²SCAN+rVV10 gave after the learned potential's quench.", "known_error": "It was about 4% under the measured density in 32 chalcogenide glasses and films.", "g_per_cm3": 5.16}, "thermal_conductivity": {"method": "Calculated by the harmonic theory of Allen and Feldman, in r²SCAN+rVV10 without spin, by our plane-wave PAW DFT code. That relaxed the cell's atoms again at its volume, to 0.003 eV/Å, and found its force constants by perturbation theory, at 300 eV and Γ. They were interpolated to 4×4×4 wavevectors, with the long-ranged forces of the Born charges. A mode's diffusivity sums its couplings to the others by the heat flux, and we gave that sum's delta function a Gaussian's standard deviation of 0.31 meV, which is four spacings of the lower half of the modes. The modes have Bose–Einstein statistics, and the structure is frozen at every temperature. Anharmonicity, the long free paths of sound waves, any electrons' heat and a film's interfaces are left out.", "known_error": "It usually reads low, and it failed its check on changes. For about 35 chalcogenide glasses and films at room temperature, it gave a median of about 0.75 of the measured value, and 0.6 to 1.15 for eight in ten. Most bulk selenides read about 0.7, as did Ge₂Sb₂Te₅, the best-measured film, while one laboratory's films and two Te-rich glasses mostly read high. It followed the changes among bulk Ge–Ga–Se glasses, but among like tellurides it did worse than assuming none. Other temperatures are unchecked, and many such glasses soften or crystallise below 600 K.", "at_300_k_w_per_m_k": 0.151, "along_x_y_and_z_at_300_k_w_per_m_k": [0.132, 0.151, 0.171], "by_temperature_w_per_m_k": {"100 K": 0.139, "150 K": 0.146, "200 K": 0.149, "250 K": 0.15, "300 K": 0.151, "400 K": 0.152, "500 K": 0.152, "600 K": 0.153}}, "dielectric_response": {"method": "Perturbation theory in r²SCAN+rVV10 by our DFT code, on one shifted k-point, with the ions' part from the harmonic modes at Γ. One soft mode can dominate that part in a cell.", "known_error": "These weren't checked against measurements, and defect levels in a quenched cell's gap can inflate them. In 99 chalcogenide cells the electronic constant was a median 6% above that of a method in VASP, and the static one 9%. In this cell, the program warned that the k-points may be too few for this response.", "electronic_dielectric_constant": 11.8, "static_dielectric_constant": 27.5, "mean_born_charges_e": {"Ge": 2.56, "Sb": 3.25, "Se": -2.05, "Te": -1.53}}, "run_times": ["r²SCAN+rVV10 relaxation, perturbation theory with a field and Allen–Feldman sums in our DFT code (103 atoms): 2,466 s on 16 vCPUs (AMD EPYC)."]}